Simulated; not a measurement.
{"formula": "CaMg30ZnO32", "space_group": "P4/mmm", "property": "spin–orbit splittings at the band edges", "method": {"name": "r²SCAN with spin–orbit coupling", "program": "dft", "known_error": "In our tests on 11 semiconductors with no atom heavier than tellurium, r²SCAN's split-off energies were typically 5% under the measured ones (in Carrier and Wei, arXiv:cond-mat/0403409), while its gaps are usually too narrow, and its spin splittings have had only one test against measurement (Sakano et al., arXiv:1205.3005)."}, "notes": ["The bands, and so the gap, were made self-consistent with spin–orbit coupling, with no atom moved.", "The crystal has an inversion, which with time reversal keeps every level twofold, so no band's spins are split.", "But for a few atoms, the crystal's cell is nearly 32 copies of a smaller one. The smaller cell's bands and phonon branches are folded into this one's zone, so a gap may be direct, or a state or mode lie at Γ, only by that folding.", "The remaining notes are on the crystal's structure and ground state.", "The gap in r²SCAN is typically 20 to 30% too narrow, by our tests."], "structure": {"cell": {"a": 8.467, "c": 8.448}, "sites": [["Ca", "1a", 0, 0, 0], ["Mg", "1c", 0.5, 0.5, 0], ["Mg", "1d", 0.5, 0.5, 0.5], ["Mg", "2e", 0, 0.5, 0.5], ["Mg", "2f", 0, 0.5, 0], ["Mg", "4j", 0.253, 0.253, 0], ["Mg", "4k", 0.2502, 0.2502, 0.5], ["Mg", "8s", 0.2535, 0, 0.2533], ["Mg", "8t", 0.2503, 0.5, 0.2504], ["Zn", "1b", 0, 0, 0.5], ["O", "2g", 0, 0, 0.2619], ["O", "2h", 0.5, 0.5, 0.2504], ["O", "4i", 0, 0.5, 0.2516], ["O", "4l", 0.2624, 0, 0], ["O", "4m", 0.2563, 0, 0.5], ["O", "4n", 0.2522, 0.5, 0], ["O", "4o", 0.251, 0.5, 0.5], ["O", "8r", 0.2497, 0.2497, 0.2501]], "relaxed_in": "r²SCAN", "starting_structure": "a calculated one from the Materials Project"}, "values": {"r²SCAN_gap_without_the_coupling_eV": 4.96, "r²SCAN_gap_with_the_coupling_eV": 4.96, "valence_top_at": "A", "conduction_bottom_at": "Γ", "valence_spin_splitting_meV": 0, "valence_spin_splitting_coefficient_α_eV_Å": 0, "conduction_spin_splitting_meV": 0, "conduction_spin_splitting_coefficient_α_eV_Å": 0}, "ground_state": {"method": "r²SCAN", "program": "dft", "energy_above_hull_meV_per_atom": 19, "magnetic_order": "none"}, "notes_on_the_results": {"notes": ["Without the coupling, neither edge is a threefold level that lies clear of the other bands, so no split-off energy is given."]}, "run_times": {"this_property": ["r²SCAN+SOC single point with band energies (64 atoms, 3×3×3 k-mesh, with a search for the band edges over many further k-points): 83 s on 16 vCPUs (Intel Xeon)."]}}